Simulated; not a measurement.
{"formula": "Na2Mn2USe6", "space_group": "C2/m", "property": "Bader charges", "method": {"name": "r²SCAN+rVV10, with Bader's analysis of the density", "program": "our DFT code", "known_error": "In our tests on over 100 crystals, our DFT code's and VASP's mean charges of an element differed by 0.01 e in the median, and by about 0.3 e at most, in perchlorates, where our DFT code's match a calculation with all the electrons."}, "notes": ["A Bader charge is not an oxidation state: in a salt it's usually smaller, and in an alloy it also counts how the atoms share the space.", "Our own script averages the atoms' charges, and gives any maximum of the density on a bond between two like atoms of a non-metal or metalloid to those atoms.", "Electrons between the atoms, as in an electride, count as an atom's unless the density has a maximum there.", "The values leave out spin–orbit coupling.", "The remaining notes are on the crystal's structure and ground state.", "A partly filled 5f shell has several states in r²SCAN, and a calculation can end in one that is up to 0.1 eV per atom above the lowest, with another gap and another ranking of the magnetic orders.", "The ground state's moments on uranium are the spins alone, without the orbital moments that spin–orbit coupling brings. The real moments on uranium, and their order, may be quite different, or they may vanish.", "r²SCAN puts the filled 5f levels of uranium too high and the empty ones too low, which can close a gap, and then makes its magnetic order unreliable.", "r²SCAN+rVV10 can give a metal moments that are too large, or that the real one lacks, and can choose the wrong order."], "caution": "The crystal's structure or ground state is in some doubt; see the notes after the results.", "structure": {"cell": {"a": 6.748, "b": 11.331, "c": 7.373, "beta": 108.41}, "sites": [["Na", "4g", 0, 0.1616, 0], ["Mn", "4h", 0, 0.3305, 0.5], ["U", "2c", 0, 0, 0.5], ["Se", "4i", 0.2802, 0, 0.2891], ["Se", "8j", 0.2368, 0.1736, 0.7229]], "relaxed_in": "r²SCAN+rVV10", "starting_structure": "a calculated one from the Alexandria database"}, "values": {"mean_charges_e": {"Na": 0.85, "Mn": 1.2, "U": 1.99, "Se": -1.01}, "mean_basin_volumes_Å3": {"Na": 9.5, "Mn": 11.9, "U": 19.3, "Se": 34.1}}, "ground_state": {"method": "r²SCAN+rVV10", "program": "our DFT code", "energy_above_hull_meV_per_atom": 19, "magnetic_order": "ferromagnetic", "kind_of_order_is_decided_in_this_method": false}, "notes_on_the_results": {"notes": ["The remaining notes are on the crystal's structure and ground state.", "The magnetic order is undecided, since the lowest states are too close to rank with confidence.", "The ground state's bands, in r²SCAN+rVV10, touch or overlap only slightly, and that functional can close a real gap."]}, "run_times": {"this_property": ["Our DFT code, r²SCAN+rVV10 single point with Bader charges (11 atoms, 8×8×8 k-mesh, spin-polarised): 75 s on 16 vCPUs (AMD EPYC)."]}}